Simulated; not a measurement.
{"formula": "CsIn2PuCl6", "space_group": "C2", "property": "magnetic ground state among collinear orders", "method": {"name": "r²SCAN+U (U = 1 eV on Pu)", "program": "dft", "known_error": "Our tests don't give its error for the magnetic order of a compound of Np or Pu, and it can choose the wrong order, or give one to a crystal that really has none."}, "notes": ["The moments are spins alone, and a site's is that within a sphere whose radius is about 0.4 of its atom's shortest bond.", "The values with spin–orbit coupling rest on a further run, with no atom moved and the spins started along c. All the others leave it out. A small change in an actinide's spin doesn't show that the coupling matters little.", "The moments on plutonium are the spins alone, without the orbital moment, which opposes the spin and is usually as large or larger. The real moments on plutonium, and their order, may be quite different, or they may vanish. With five 5f electrons plutonium's real moment is about 1 μB at most, and with six it is zero, so a larger spin here doesn't mean a larger real moment.", "With spin–orbit coupling a gap in r²SCAN+U is usually too narrow, so it needn't be nearer the real one than the gap without."], "caution": "Some of these results are doubtful; see the notes after them.", "values": {"magnetic_order": "ferromagnetic", "kind_of_order_is_decided_in_this_method": false, "net_moment_μB_per_formula_unit": 5.0, "magnetisation_T": 0.15, "site_moments_μB": {"Pu": 4.71}, "with_spin_orbit": {"sizes_of_spin_moments_μB": {"Pu": 4.55}, "net_spin_moment_μB_per_formula_unit": 4.85}, "without_it_on_the_same_k_points": {"sizes_of_spin_moments_μB": {"Pu": 4.71}, "net_spin_moment_μB_per_formula_unit": 5.0}}, "structure": {"cell": {"a": 12.734, "b": 7.685, "c": 8.627, "beta": 115.52}, "sites": [["Cs", "2a", 0, 0, 0], ["In", "4c", 0.2236, 0.9455, 0.6919], ["Pu", "2b", 0, 0.5214, 0.5], ["Cl", "4c", 0.0865, 0.2812, 0.3549], ["Cl", "4c", 0.0952, 0.7753, 0.3767], ["Cl", "4c", 0.1972, 0.5846, 0.7967]], "relaxed_in": "r²SCAN+U (U = 1 eV on Pu)", "starting_structure": "a calculated one from the Alexandria database"}, "ground_state": {"method": "r²SCAN+U", "program": "dft", "energy_above_hull_meV_per_atom": 40}, "notes_on_the_results": {"notes": ["The crystal's relaxation moved far from the starting structure.", "The crystal's relaxation began in space group R3 with 10 atoms in the primitive cell, and didn't keep that symmetry.", "The magnetic order is undecided, since the lowest states are too close to rank with confidence. One of them has opposed spins and no net moment, and the values are for another. The spins lie 7.4 Å or more apart and hardly couple, so they would be paramagnetic at all but the lowest temperatures.", "This is the lowest state found from ten collinear starts. With the full k-points, and relaxed only where that promised a gain, the best other state, in which the share of Pu–Pu pairs that are opposed is all at 7.44 Å and none at 8.63 Å, lies within 0.1 meV per Pu of it.", "The electrons with a U may settle in several states, and this is the lowest that a search found in this cell. The orbitals with a U have less symmetry than the starting structure, and the atoms were free to follow. An order of f orbitals can distort a crystal far more here than it really does."]}}